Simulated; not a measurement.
{"series": "SiClF* → SiCl* + F* on C54-TiSi₂(111)", "what_changes": "the layer that covers the face", "about": "These values are gathered from the members' own records, and the series may have further members that aren't given here. A pair of members is compared in the methods that have both. The methods disagree on it if two put it in opposite orders, each by more than any stated margin, and it's otherwise too close to tell if one is within that margin. Signs are counted likewise. A percentage is null where the mean size is within the margin. Agreement between methods doesn't show that they're right.", "quantities": [{"quantity": "the top above the reactants, in eV", "methods_and_checks": ["Plane-wave PAW DFT. rev-vdW-DF2 made the structures and vibrations, from starts that learned potentials proposed, and r²SCAN+rVV10, optB88-vdW and RPBE are single points on those structures. optB88-vdW is close kin to rev-vdW-DF2, so their agreement shows little. RPBE has no dispersion, so it binds large fragments too weakly, to the slab and to each other. A star marks what is adsorbed. Energies are electronic, with no zero-point energy unless they say so. PET-MAD ran with D3 dispersion. A covered cell keeps its whole layer, and no barrier to getting through that is counted. Against 15 barriers of small molecules on Ru, Rh, Ir and NiAl, derived from measurements (three are those of functionals that match molecular beams, one of them RPBE), the mean absolute error was 0.41 eV (46% of the mean size) in rev-vdW-DF2, 0.50 (55%) in r²SCAN+rVV10, 0.35 (39%) in optB88-vdW and 0.16 (18%) in RPBE. On average rev-vdW-DF2 put the 7 from the gas 0.56 eV (77%) too low, the 5 splittings on the surface 0.29 eV (31%) too low and the 3 recombinations 0.28 eV (22%) too high. In rev-vdW-DF2, 29 differences between them of over 0.2 eV (0.87 on average) were 58% off, and 86% had the right sign. So rev-vdW-DF2 missed our pass mark (0.2 eV and 25%, with differences under 50% off and 85% right in sign). RPBE met it. Trends between faces are barely tested. No measured case had a halogen, a precursor or a large ligand, or was on Mo or a silicide. That check is of clean faces. Among spectators only two values were checked, water's binding among O on Ru and CO's barrier to burning among O on Rh (with 0.44 of a layer, against the measured 0.5), and the mean absolute error was 0.18 eV (20% of the mean size) in rev-vdW-DF2, 0.33 (37%) in r²SCAN+rVV10, 0.18 (21%) in optB88-vdW and 0.27 (30%) in RPBE. These are too few for a pass."], "members": [{"member": "none", "rev-vdW-DF2": 0.85, "r²SCAN+rVV10": 0.97, "optB88-vdW": 0.86, "RPBE": 0.8}, {"member": "Si*, 24 in the cell, or 17.6 a nm²", "note": "Its own record lists doubts. ", "rev-vdW-DF2": 1.06, "r²SCAN+rVV10": 1.12, "optB88-vdW": 1.15, "RPBE": 1.12}], "agreement": {"margin": 0.05, "all methods but RPBE": {"on_each_member's_sign": {"agree": 2, "disagree": 0}, "on_each_pair's_order": {"agree": 1, "disagree": 0}}, "all methods": {"on_each_member's_sign": {"agree": 2, "disagree": 0}, "on_each_pair's_order": {"agree": 1, "disagree": 0}}, "r²SCAN+rVV10 against rev-vdW-DF2": {"on_each_member's_sign": {"agree": 2, "disagree": 0}, "on_each_pair's_order": {"agree": 1, "disagree": 0}, "mean_difference": 0.09, "mean_absolute_difference_as_percent_of_the_mean_size": 9.4, "mean_absolute_difference_in_changes_between_members_as_percent_of_their_mean_size": 28.6}, "optB88-vdW against rev-vdW-DF2": {"on_each_member's_sign": {"agree": 2, "disagree": 0}, "on_each_pair's_order": {"agree": 1, "disagree": 0}, "mean_difference": 0.05, "mean_absolute_difference_as_percent_of_the_mean_size": 5.2, "mean_absolute_difference_in_changes_between_members_as_percent_of_their_mean_size": 38.1}, "RPBE against rev-vdW-DF2": {"on_each_member's_sign": {"agree": 2, "disagree": 0}, "on_each_pair's_order": {"agree": 1, "disagree": 0}, "mean_difference": 0.005, "mean_absolute_difference_as_percent_of_the_mean_size": 5.8, "mean_absolute_difference_in_changes_between_members_as_percent_of_their_mean_size": 52.4}}}]}